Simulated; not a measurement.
{"formula": "SbI2Br3Cl6", "space_group": "C2/m", "property": "Mössbauer parameters", "of": {"nucleus": "121Sb"}, "method": {"name": "r²SCAN+rVV10", "program": "our DFT code", "known_error": "In our tests its isomer shifts missed 16 measured ones by 0.5 mm/s on average, and its quadrupole couplings missed 83 measured ones of various elements, three of them Sb's, by 10% in the median."}, "notes": ["The parameters are for atoms at rest. Velocities are for the γ ray of 37.13 keV. The coupling is eQVzz, for the ground level's tabulated quadrupole moment Q of −543 mb (Stone, IAEA, INDC(NDS)-0833, 2021).", "The isomer shift is against InSb, from the density at the nucleus by a straight line that is fitted to the measured shifts of 16 sites. In our tests that line put InSb itself at +0.47 mm/s, and not at zero. How well it ranks similar crystals hasn't been tested.", "Spin–orbit coupling is left out, which can move the gradients at and beside Sb and I. In our tests it moved some heavy elements' by next to nothing, and Bi's in Bi₂Se₃ by over half.", "The remaining notes are on the crystal's structure and ground state.", "The gap of a halide in r²SCAN+rVV10 is typically 25 to 35% too narrow, by our tests."], "caution": "The crystal's structure or ground state is in some doubt; see the notes after the results.", "values": {"sites": {"Sb": {"isomer_shift_mm_per_s": 4.72, "quadrupole_coupling_mm_per_s": 1.64, "Vzz_1e21_V_per_m2": -3.74, "asymmetry": 0.08, "Vzz_axis": "towards a neighbouring Cl"}}}, "structure": {"cell": {"a": 13.511, "b": 7.35, "c": 7.831, "beta": 93.28}, "sites": [["Sb", "2a", 0, 0, 0], ["I", "4i", 0.3309, 0, 0.2944], ["Br", "2d", 0, 0.5, 0.5], ["Br", "4f", 0.25, 0.25, 0.5], ["Cl", "4i", -0.0407, 0, 0.291], ["Cl", "8j", 0.1218, 0.2318, 0.0637]], "relaxed_in": "r²SCAN+rVV10", "starting_structure": "a calculated one from the Alexandria database"}, "ground_state": {"method": "r²SCAN+rVV10", "program": "our DFT code", "energy_above_hull_meV_per_atom": 20, "magnetic_order": "none"}, "repeats": [{"of": "a Mössbauer calculation", "report": ["Mössbauer parameters of ¹²¹Sb, by VASP in r²SCAN+rVV10, for the crystal at rest and without moments. Every atom is held where it was in our DFT code's calculation of the quadrupole splitting.", "Sb: quadrupole coupling eQVzz +1.58 mm/s, from Vzz = −3.61 towards a neighbouring Cl and η = 0.07.", "Vzz is in 10²¹ V/m², and the coupling is for Q = −543 mb.", "Spin–orbit coupling is left out, which can move the gradients at and beside Sb and I.", "By ABINIT in r²SCAN, with every atom held where it was in our DFT code's calculation, the isomer shift of ¹²¹Sb is +4.49 mm/s at Sb. ABINIT freezes the core electrons, so it has a straight-line calibration of its own, which misses 16 measured sites by 0.62 mm/s on average.", "ABINIT's shift is for our DFT code's structure, and comes from a line of its own, fitted to nearly the same measured crystals. It leaves out the dispersion correction. The number of sites follows from the structure, which the repeat holds, so it isn't checked."]}], "notes_on_the_results": {"notes": ["By Löwdin's projections, Sb's valence shell holds 1.27 s and 2.16 p electrons, of which the p orbital along the axis of Vzz holds 0.72 electrons, and the two across it 0.72 each on average. These counts move charge from anions to cations, so they compare only between sites with like neighbours, and to about 0.03 electron. In our tests an imbalance of under 0.2 electron followed the gradient poorly. In a few test crystals an s electron was worth about −19 mm/s of shift, and a p electron +1.", "The remaining notes are on the crystal's structure and ground state.", "The crystal's relaxation moved far from the starting structure."]}, "run_times": {"this_property": ["Our DFT code, r²SCAN+rVV10 single point with electric field gradients (12 atoms, 120 k-points): 11 s on 16 vCPUs (Intel Xeon).", "Our DFT code, r²SCAN+rVV10 single point (12 atoms, 120 k-points): 14 s on 16 vCPUs (Intel Xeon).", "Together these used 6.7 vCPU-minutes."]}}